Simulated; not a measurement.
{"series": "SiH4* → SiH3* + H* on NiSi₂(111)", "what_changes": "the layer that covers the face", "about": "These values are gathered from the members' own records, and the series may have further members that aren't given here. A pair of members is compared in the methods that have both. The methods disagree on it if two put it in opposite orders, each by more than any stated margin, and it's otherwise too close to tell if one is within that margin. Signs are counted likewise. A percentage is null where the mean size is within the margin. Agreement between methods doesn't show that they're right.", "quantities": [{"quantity": "the top above the free molecule, in eV", "methods_and_checks": ["Plane-wave PAW DFT. rev-vdW-DF2 made the structures and vibrations, from starts that learned potentials proposed, and r²SCAN+rVV10, optB88-vdW and RPBE are single points on those structures. optB88-vdW is close kin to rev-vdW-DF2, so their agreement shows little. RPBE has no dispersion, so it binds large fragments too weakly, to the slab and to each other. A star marks what is adsorbed. Energies are electronic, with no zero-point energy unless they say so. PET-MAD ran with D3 dispersion. A covered cell keeps its whole layer, and no barrier to getting through that is counted. Against 15 barriers of small molecules on Ru, Rh, Ir and NiAl, derived from measurements (three are those of functionals that match molecular beams, one of them RPBE), the mean absolute error was 0.41 eV (46% of the mean size) in rev-vdW-DF2, 0.50 (55%) in r²SCAN+rVV10, 0.35 (39%) in optB88-vdW and 0.16 (18%) in RPBE. On average rev-vdW-DF2 put the 7 from the gas 0.56 eV (77%) too low, the 5 splittings on the surface 0.29 eV (31%) too low and the 3 recombinations 0.28 eV (22%) too high. In rev-vdW-DF2, 29 differences between them of over 0.2 eV (0.87 on average) were 58% off, and 86% had the right sign. So rev-vdW-DF2 missed our pass mark (0.2 eV and 25%, with differences under 50% off and 85% right in sign). RPBE met it. Trends between faces are barely tested. No measured case had a halogen, a precursor or a large ligand, or was on Mo or a silicide. That check is of clean faces. Among spectators only two values were checked, water's binding among O on Ru and CO's barrier to burning among O on Rh (with 0.44 of a layer, against the measured 0.5), and the mean absolute error was 0.18 eV (20% of the mean size) in rev-vdW-DF2, 0.33 (37%) in r²SCAN+rVV10, 0.18 (21%) in optB88-vdW and 0.27 (30%) in RPBE. These are too few for a pass."], "members": [{"member": "none", "rev-vdW-DF2": 0.61, "r²SCAN+rVV10": 0.56, "optB88-vdW": 0.63, "RPBE": 1.05}, {"member": "PF3*, 2 in the cell, or 1.7 a nm²", "note": "Its own record lists doubts.", "rev-vdW-DF2": 0.49, "r²SCAN+rVV10": 0.45, "optB88-vdW": 0.5, "RPBE": 0.97}, {"member": "CH2CHCH2*, 6 in the cell, or 5.2 a nm²", "note": "Its own record lists doubts. ", "rev-vdW-DF2": 1.17, "r²SCAN+rVV10": 1.15, "optB88-vdW": 1.18, "RPBE": 2.04}, {"member": "CO*, 9 in the cell, or 7.8 a nm²", "note": "On the lowest proposed path DFT couldn't converge this step's saddle, so the barrier is only an estimate, which may be too high or too low. Its own record lists doubts. ", "r²SCAN+rVV10": 0.42, "optB88-vdW": 0.28, "RPBE": 1.2}, {"member": "Cl*, 9 in the cell, or 7.8 a nm²", "note": "Its own record lists doubts. ", "rev-vdW-DF2": 1.63, "r²SCAN+rVV10": 1.7, "optB88-vdW": 1.67, "RPBE": 2.73}, {"member": "Cl*, 11 in the cell, or 9.5 a nm²", "note": "Its own record lists doubts. ", "rev-vdW-DF2": 1.34, "r²SCAN+rVV10": 1.4, "optB88-vdW": 1.37, "RPBE": 2.5}, {"member": "Ni*, 15 in the cell, or 13.0 a nm²", "rev-vdW-DF2": -1.44, "r²SCAN+rVV10": -1.8, "optB88-vdW": -1.24, "RPBE": -0.85}, {"member": "Ni*, 18 in the cell, or 15.6 a nm²", "rev-vdW-DF2": -1.48, "r²SCAN+rVV10": -1.82, "optB88-vdW": -1.24, "RPBE": -0.8}, {"member": "Si*, 18 in the cell, or 15.6 a nm²", "note": "Its own record lists doubts.", "rev-vdW-DF2": 0.65, "r²SCAN+rVV10": 0.68, "optB88-vdW": 0.66, "RPBE": 1.1}]}]}